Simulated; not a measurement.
{"formula": "SrMoON2", "space_group": "Pmc2_1", "property": "electric field gradients and quadrupole couplings", "method": {"name": "r²SCAN", "program": "dft", "known_error": "In our tests on 74 crystals, 83 quadrupole couplings of various elements lay typically 10% from the measured ones, and within 25% four times in five, though small ones can be far off."}, "notes": ["The gradients are for atoms at rest. Vzz is the tensor's principal value of largest size. A coupling is the size of eQVzz/h, for the isotope's tabulated quadrupole moment Q (Stone, IAEA, INDC(NDS)-0833, 2021). A site's number counts its element's sites in the structure's order."], "structure": {"cell": {"a": 3.722, "b": 6.117, "c": 5.998}, "sites": [["Sr", "2a", 0, 0.1788, 0], ["Mo", "2b", 0.5, 0.3084, 0.5], ["O", "2b", 0.5, 0.0732, 0.7069], ["N", "2a", 0, 0.2495, 0.4242], ["N", "2b", 0.5, 0.4573, 0.1677]], "relaxed_in": "r²SCAN", "starting_structure": "a calculated one from the Open Quantum Materials Database"}, "values": {"sites": {"Sr": {"Vzz_1e21_V_per_m2": -6.39, "asymmetry": 0.71, "isotope": "87Sr", "quadrupole_coupling_size_MHz": 47.1, "highest_NQR_line_MHz": 7.52}, "Mo": {"Vzz_1e21_V_per_m2": -17.0, "asymmetry": 0.33, "isotope": "95Mo", "quadrupole_coupling_size_MHz": 9.03, "highest_NQR_line_MHz": 2.65}, "O": {"Vzz_1e21_V_per_m2": 2.76, "asymmetry": 0.74, "isotope": "17O", "quadrupole_coupling_size_MHz": 1.71, "highest_NQR_line_MHz": 0.473}, "N1": {"Vzz_1e21_V_per_m2": -2.82, "asymmetry": 0.45, "Vzz_axis": "at 73° to its shortest bond (to Mo)", "isotope": "14N", "quadrupole_coupling_size_MHz": 1.39, "highest_NQR_line_MHz": 1.2}, "N2": {"Vzz_1e21_V_per_m2": 1.9, "asymmetry": 0.38, "Vzz_axis": "at 90° to its shortest bond (to Mo)", "isotope": "14N", "quadrupole_coupling_size_MHz": 0.938, "highest_NQR_line_MHz": 0.791}}}, "ground_state": {"method": "r²SCAN", "program": "dft", "energy_above_hull_meV_per_atom": 29, "magnetic_order": "none"}, "notes_on_the_results": {"notes": ["By Löwdin's projections, N1's p orbital along the axis of Vzz holds 1.49 electrons, and the two across it 1.32 each on average; N2's p orbital along the axis of Vzz holds 1.32 electrons, and the two across it 1.34 each on average. These counts move charge from anions to cations, so they compare only between sites with like neighbours, and to about 0.03 electron. In our tests an imbalance of under 0.2 electron followed the gradient poorly.", "The remaining notes are on the crystal's structure and ground state.", "At its size, the gap in r²SCAN is typically 20 to 40% too narrow, by our tests, and can be under half the real one."]}, "run_times": {"this_property": ["r²SCAN single point with electric field gradients (10 atoms, 300 k-points): 36 s on 4 vCPUs (Intel Xeon).", "r²SCAN single point (10 atoms, 300 k-points): 38 s on 4 vCPUs (Intel Xeon).", "Together these used 4.9 vCPU-minutes."]}}